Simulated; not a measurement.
{"formula": "C13H16F3NO", "space_group": "P-1", "property": "relaxed structure and formation energy", "method": {"name": "r²SCAN+rVV10", "program": "dft", "known_error": "On molecular and organic crystals with hydrogen in our tests, none with a Hubbard U, it put 14 formation energies 0.1 eV per atom below their measured enthalpies, and made volumes 5% too small, on average. Its competing phases and elements may have used any of our builds. Put on one zero, their energies agreed within 0.13 meV per atom in nine of ten, but about one magnetic run in fifty ended in another state."}, "notes": ["The hull is built from a list of measured and predicted phases of these elements, in the same method. Most of those were relaxed by a learned potential and then loosely by DFT, which in a few left the potential's cell as it was.", "The formation energy leaves out zero-point energy, which matters with so much hydrogen, and in our tests those of compounds rich in N–H bonds lay 0.06 to 0.19 eV per atom below their measured enthalpies.", "The cohesive energy is relative to free atoms, and not to free molecules.", "An organic compound can lie far above the hull and still keep, since its bonds change only over high barriers.", "The groups are judged by their atoms' distances, and leave out bonds to metals.", "A label such as C1 counts that element's sites, in the structure's order.", "The formation energy is relative to graphite, H₂ molecules, O₂ molecules, N₂ molecules and F₂ molecules.", "Our list of phases has no other structure of this formula, so none was compared.", "In a crystal of molecules, the gap in r²SCAN+rVV10 was typically 35 to 45% narrower than by G₀W₀ in our tests."], "structure": {"cell": {"a": 4.705, "b": 11.365, "c": 12.528, "alpha": 101.86, "beta": 99.71, "gamma": 102.66}, "sites": [["C", "2i", 0.0865, 0.3963, 0.1921], ["C", "2i", 0.1046, 0.6892, 0.5303], ["C", "2i", 0.1334, 0.8574, 0.424], ["C", "2i", 0.1673, 0.3199, 0.0949], ["C", "2i", 0.1704, 0.0287, 0.3221], ["C", "2i", 0.1919, 0.1991, 0.0941], ["C", "2i", 0.1896, 0.7315, 0.4296], ["C", "2i", 0.2367, 0.3727, 0.0087], ["C", "2i", 0.2391, 0.905, 0.3286], ["C", "2i", 0.2895, 0.134, 0.0067], ["C", "2i", 0.2879, 0.0803, 0.2317], ["C", "2i", 0.3368, 0.3077, 0.9226], ["C", "2i", 0.3646, 0.1884, 0.9222], ["H", "2i", 0.0688, 0.9792, 0.6894], ["H", "2i", 0.0821, 0.8556, 0.7997], ["H", "2i", 0.1063, 0.1498, 0.5847], ["H", "2i", 0.1358, 0.327, 0.4746], ["H", "2i", 0.0657, 0.6618, 0.3523], ["H", "2i", 0.1632, 0.6027, 0.5367], ["H", "2i", 0.2188, 0.7595, 0.6082], ["H", "2i", 0.1338, 0.8356, 0.2491], ["H", "2i", 0.2445, 0.9263, 0.5037], ["H", "2i", 0.2165, 0.4659, 0.0099], ["H", "2i", 0.2791, 0.0988, 0.4013], ["H", "2i", 0.3047, 0.0402, 0.0053], ["H", "2i", 0.3914, 0.35, 0.8561], ["H", "2i", 0.4406, 0.1355, 0.8557], ["H", "2i", 0.4265, 0.737, 0.4321], ["H", "2i", 0.4801, 0.9161, 0.3393], ["O", "2i", 0.4733, 0.9319, 0.7906], ["N", "2i", 0.1192, 0.144, 0.1804], ["F", "2i", 0.0535, 0.5064, 0.1746], ["F", "2i", 0.1719, 0.6611, 0.7859], ["F", "2i", 0.2982, 0.4234, 0.2873]], "relaxed_in": "r²SCAN+rVV10", "before_relaxation": {"source": "a measured one from the Crystallography Open Database", "space_group": "P-1", "cell": {"a": 4.789, "b": 11.787, "c": 12.532, "alpha": 100.76, "beta": 100.23, "gamma": 100.68}, "sites": [["C", "2i", 0.0987, 0.388, 0.1917], ["C", "2i", 0.1048, 0.6789, 0.5041], ["C", "2i", 0.1383, 0.8538, 0.4123], ["C", "2i", 0.1767, 0.3147, 0.0959], ["C", "2i", 0.1799, 0.0298, 0.3219], ["C", "2i", 0.195, 0.1979, 0.0937], ["C", "2i", 0.2143, 0.7354, 0.4158], ["C", "2i", 0.2455, 0.3656, 0.0097], ["C", "2i", 0.2583, 0.9116, 0.3264], ["C", "2i", 0.2855, 0.135, 0.0065], ["C", "2i", 0.2965, 0.0845, 0.2348], ["C", "2i", 0.337, 0.3026, 0.924], ["C", "2i", 0.3591, 0.1875, 0.9227], ["H", "2i", 0.0347, 0.9817, 0.6942], ["H", "2i", 0.037, 0.8562, 0.8037], ["H", "2i", 0.0763, 0.1575, 0.6045], ["H", "2i", 0.1086, 0.3402, 0.5133], ["H", "2i", 0.1308, 0.6806, 0.3421], ["H", "2i", 0.1748, 0.606, 0.5059], ["H", "2i", 0.1776, 0.7342, 0.577], ["H", "2i", 0.1827, 0.8572, 0.2521], ["H", "2i", 0.2155, 0.9078, 0.4867], ["H", "2i", 0.229, 0.4448, 0.01], ["H", "2i", 0.2589, 0.085, 0.3956], ["H", "2i", 0.297, 0.055, 0.0043], ["H", "2i", 0.385, 0.3383, 0.8658], ["H", "2i", 0.4251, 0.1442, 0.864], ["H", "2i", 0.4287, 0.7464, 0.4296], ["H", "2i", 0.4731, 0.9237, 0.3436], ["O", "2i", 0.4645, 0.9226, 0.7837], ["N", "2i", 0.1219, 0.1422, 0.1795], ["F", "2i", 0.0693, 0.4939, 0.1752], ["F", "2i", 0.152, 0.6615, 0.7864], ["F", "2i", 0.295, 0.4067, 0.2858]]}}, "values": {"formation_energy_eV_per_atom": -0.371, "energy_above_hull_meV_per_atom": 184, "cohesive_energy_eV_per_atom": 4.72, "band_gap_eV": 4.12, "gap_is_direct": true, "least_direct_gap_eV": 4.12, "density_g_per_cm3": 1.38, "volume_Å3_per_atom": 9.17, "magnetic_order": "none", "covalent_groups_of_non_metals_per_formula_unit": {"C13H16F3NO": 1}, "dimensions_of_bonding": 0, "is_polar": false, "nearest_neighbours_Å": {"H–N": 1.02, "C–H": 1.08, "C–O": 1.23, "C–F": 1.35, "C–C": 1.39}, "neighbours": {"C1": "3 F at 1.35 Å and 1 C at 1.50 Å", "C2": "3 H at 1.09 Å and 1 C at 1.52 Å", "C3, C5, C7 and C9": "2 H at 1.09 to 1.10 Å (106° apart) and 2 C at 1.51 to 1.52 Å (C–C–C 112 to 113°)", "C4": "3 C (1 at 1.39, 1 at 1.40 and 1 at 1.50 Å)", "C6": "2 C at 1.39 and 1.40 Å and 1 N at 1.41 Å", "C8, C10, C12 and C13": "1 H at 1.08 Å and 2 C at 1.39 Å (C–C–C 120 to 121°)", "C11": "1 O at 1.23 Å, 1 N at 1.36 Å and 1 C at 1.51 Å", "H1, H3, H4, H5, H6, H7, H8, H9, H10, H11, H12, H13, H14, H15 and H16": "1 C at 1.08 to 1.10 Å", "H2": "1 N at 1.02 Å, facing 1 O at 1.89 Å (N–H···O 154°)", "O": "1 C at 1.23 Å", "N": "1 H at 1.02 Å and 2 C at 1.36 and 1.41 Å (C–N–C 124°)", "F1, F2 and F3": "1 C at 1.35 Å"}, "lowest_mixture_of_other_formulas": [{"formula": "C", "share_of_atoms": 0.324}, {"formula": "CH4", "space_group": "I-43m", "share_of_atoms": 0.294, "formation_energy_eV_per_atom": -0.258, "structure_is_from": "the Materials Project"}, {"formula": "NH4HF2", "space_group": "Pmna", "share_of_atoms": 0.235, "formation_energy_eV_per_atom": -1.183, "structure_is_from": "the Materials Project"}, {"formula": "(H3O)F", "space_group": "Pnma", "share_of_atoms": 0.147, "formation_energy_eV_per_atom": -1.363, "structure_is_from": "the Materials Project"}], "energy_above_that_mixture_meV_per_atom": 184}, "measured": ["Measured at 200 K: a = 4.789 Å, b = 11.787 Å, c = 12.532 Å, α = 100.76°, β = 100.23° and γ = 100.68° (Hosten and Betz, Zeitschrift für Kristallographie - New Crystal Structures, 2021; COD 8104809). The relaxed volume is 6.4% smaller. In the measured cell, the relaxed fractional coordinates put the farthest atom 0.53 Å from its measured place."], "notes_on_the_results": {"notes": ["DFT reaches this structure both by itself and after a learned potential has taken the relaxation's first steps. No distortion of lower symmetry was looked for, except any that an order of spins or orbitals brings, so the crystal may be unstable against one.", "Its volume ends 6% smaller than in the measured structure from which it began. The calculation leaves out thermal and zero-point expansion.", "The strongest bonds, judged by their lengths, form separate C₁₃H₁₆ONF₃ groups, and the shortest contact between those is H–O at 1.89 Å. Between atoms other than H it is O–N at 2.84 Å.", "No moments survive from a start with parallel spins.", "The band gap is direct, at the zone-boundary point k = (0, 0.5, 0). The conduction bands are as low at the zone-boundary point k = (0, 0.5, −0.5), to within 0.01 eV. Here k is in the reciprocal axes of the conventional cell."]}, "run_times": {"relaxation_and_ground_state": ["The learned potential PET-MAD, first guess at the structure, which DFT may not use (68 atoms): 41 s on 4 vCPUs (Intel Xeon).", "r²SCAN+rVV10 single point, 2 runs (68 atoms, 16 k-points, spin-polarised): 11 to 19 s each on 16 vCPUs.", "r²SCAN+rVV10 relaxation, 3 runs (68 atoms): from 29 s (80 k-points, 2 steps) to 51 s (16 k-points, 15 steps) on 16 vCPUs, summing to 1.9 min.", "r²SCAN+rVV10 single point with band energies, 2 runs (68 atoms, 16 k-points): 12 s (bands at 15 k-points) and 20 s (bands at 52 k-points) on 16 vCPUs (AMD EPYC).", "Together these used 50 vCPU-minutes."]}}